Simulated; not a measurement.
{"formula": "Mn11Fe(PO4)12", "space_group": "Pm", "property": "relaxed structure and formation energy", "method": {"name": "r²SCAN+U (U = 1.7 eV on Mn and 2.5 eV on Fe)", "program": "dft", "known_error": "On oxides and halides with a U in our tests, it missed measured formation enthalpies by 0.03 eV per atom and volumes by 1% on average. Its competing phases and elements may have used any of our builds. Put on one zero, their energies agreed within 0.13 meV per atom in nine of ten, but about one magnetic run in fifty ended in another state."}, "notes": ["A learned potential took the relaxation's first steps, and DFT finished it. No distortion of lower symmetry was looked for, except any that an order of spins or orbitals brings, so the crystal may be unstable against one.", "The hull is built from a list of measured and predicted phases of these elements, in the same method. Most of those were relaxed by a learned potential and then loosely by DFT, which in a few left the potential's cell as it was.", "The energies of the metals with a U, and of O₂, F₂ and Cl₂, each have a shift that is fitted to measured formation enthalpies.", "A label such as Mn1 counts that element's sites, in the structure's order.", "The formation energy is relative to Mn's fitted energy, Fe's fitted energy, black P (measured enthalpies usually start from red P or else from white P, which lies higher) and O₂'s fitted energy.", "Our list of phases has no other structure of this formula, so none was compared.", "The relaxed crystal is itself among the listed phases, one from the Materials Project.", "In our tests on oxides, the gap in r²SCAN with a U missed measured ones by 0.5 eV on average, and was about as often too wide as too narrow.", "r²SCAN+U can choose the wrong magnetic order, or give one to a crystal that really has none."], "caution": "Some of these results are doubtful; see the notes after them.", "structure": {"cell": {"a": 4.809, "b": 17.786, "c": 9.69, "beta": 90.12}, "sites": [["Mn", "1a", 0, 0, 0], ["Mn", "1a", 0.3321, 0, 0.4999], ["Mn", "1b", 0.5018, 0.5, 0.9286], ["Mn", "2c", 0.0023, 0.334, 0.9997], ["Mn", "2c", 0.3383, 0.3335, 0.4986], ["Mn", "2c", 0.5002, 0.1669, 0.9267], ["Mn", "2c", 0.8325, 0.1671, 0.4259], ["Fe", "1b", 0.8622, 0.5, 0.4373], ["P", "1a", 0.5173, 0, 0.8111], ["P", "1a", 0.8147, 0, 0.3107], ["P", "1b", 0.0254, 0.5, 0.1161], ["P", "1b", 0.316, 0.5, 0.6218], ["P", "2c", 0.0183, 0.167, 0.1156], ["P", "2c", 0.316, 0.1672, 0.6152], ["P", "2c", 0.5195, 0.3334, 0.8109], ["P", "2c", 0.817, 0.3349, 0.3113], ["O", "1a", 0.129, 0, 0.3358], ["O", "1a", 0.2033, 0, 0.8362], ["O", "1a", 0.565, 0, 0.6552], ["O", "1a", 0.7665, 0, 0.1548], ["O", "1b", 0.0761, 0.5, 0.2706], ["O", "1b", 0.2571, 0.5, 0.7764], ["O", "1b", 0.6257, 0.5, 0.5976], ["O", "1b", 0.7111, 0.5, 0.0903], ["O", "2c", 0.0667, 0.1671, 0.2716], ["O", "2c", 0.1319, 0.3344, 0.336], ["O", "2c", 0.1645, 0.0993, 0.0462], ["O", "2c", 0.165, 0.2344, 0.0461], ["O", "2c", 0.1705, 0.4324, 0.0454], ["O", "2c", 0.1648, 0.4332, 0.5486], ["O", "2c", 0.1689, 0.0997, 0.5452], ["O", "2c", 0.1698, 0.235, 0.5459], ["O", "2c", 0.2054, 0.3333, 0.8357], ["O", "2c", 0.268, 0.1668, 0.771], ["O", "2c", 0.5677, 0.3337, 0.6549], ["O", "2c", 0.6299, 0.1672, 0.5899], ["O", "2c", 0.6668, 0.4009, 0.8802], ["O", "2c", 0.6644, 0.0676, 0.8807], ["O", "2c", 0.666, 0.2657, 0.8802], ["O", "2c", 0.6685, 0.0676, 0.3803], ["O", "2c", 0.6709, 0.267, 0.3805], ["O", "2c", 0.704, 0.167, 0.0907], ["O", "2c", 0.6728, 0.4025, 0.3823], ["O", "2c", 0.7694, 0.3349, 0.1553]], "relaxed_in": "r²SCAN+U (U = 1.7 eV on Mn and 2.5 eV on Fe)", "before_relaxation": {"source": "a calculated one from the Materials Project", "space_group": "Pm", "cell": {"a": 4.93, "b": 18.103, "c": 9.83, "beta": 90.11}, "sites": [["Mn", "1a", 0, 0, 0], ["Mn", "1a", 0.3602, 0, 0.4997], ["Mn", "1b", 0.4987, 0.5, 0.9314], ["Mn", "2c", 0, 0.3337, 0.9999], ["Mn", "2c", 0.3624, 0.3328, 0.4986], ["Mn", "2c", 0.4997, 0.1668, 0.931], ["Mn", "2c", 0.8591, 0.167, 0.4303], ["Fe", "1b", 0.8884, 0.5, 0.44], ["P", "1a", 0.5147, 0, 0.8149], ["P", "1a", 0.8448, 0, 0.3145], ["P", "1b", 0.0168, 0.5, 0.1155], ["P", "1b", 0.3431, 0.5, 0.6194], ["P", "2c", 0.0151, 0.1668, 0.1161], ["P", "2c", 0.3453, 0.1667, 0.6161], ["P", "2c", 0.514, 0.3334, 0.8148], ["P", "2c", 0.8451, 0.3347, 0.3148], ["O", "1a", 0.1557, 0, 0.334], ["O", "1a", 0.2039, 0, 0.8343], ["O", "1a", 0.5758, 0, 0.6607], ["O", "1a", 0.7832, 0, 0.1605], ["O", "1b", 0.0794, 0.5, 0.2685], ["O", "1b", 0.2745, 0.5, 0.772], ["O", "1b", 0.6495, 0.5, 0.5981], ["O", "1b", 0.7061, 0.5, 0.0956], ["O", "2c", 0.0765, 0.1668, 0.2705], ["O", "2c", 0.1569, 0.3337, 0.3338], ["O", "2c", 0.1578, 0.1, 0.0449], ["O", "2c", 0.1576, 0.2334, 0.0448], ["O", "2c", 0.1583, 0.4332, 0.043], ["O", "2c", 0.1945, 0.4342, 0.5452], ["O", "2c", 0.2023, 0.1001, 0.5441], ["O", "2c", 0.2022, 0.2336, 0.5444], ["O", "2c", 0.2035, 0.3331, 0.8341], ["O", "2c", 0.2839, 0.1666, 0.7698], ["O", "2c", 0.575, 0.334, 0.6605], ["O", "2c", 0.6559, 0.1669, 0.5962], ["O", "2c", 0.657, 0.4002, 0.8858], ["O", "2c", 0.6577, 0.0667, 0.8863], ["O", "2c", 0.6575, 0.2667, 0.886], ["O", "2c", 0.7022, 0.0667, 0.386], ["O", "2c", 0.7034, 0.2678, 0.3871], ["O", "2c", 0.7042, 0.1667, 0.0968], ["O", "2c", 0.7065, 0.4019, 0.3861], ["O", "2c", 0.7837, 0.3339, 0.1609]]}}, "values": {"formation_energy_eV_per_atom": -2.313, "energy_above_hull_meV_per_atom": 15, "band_gap_eV": 1.46, "density_g_per_cm3": 3.61, "volume_Å3_per_atom": 11.51, "magnetic_order": "ferrimagnetic", "kind_of_order_is_decided_in_this_method": false, "net_moment_μB_per_formula_unit": 1.0, "dimensions_of_bonding": 3, "is_polar": true, "nearest_neighbours_Å": {"P–O": 1.51, "Mn–O": 1.86, "Fe–O": 1.92}, "neighbours": {"Mn1, Mn2, Mn3, Mn4, Mn5, Mn6 and Mn7": "6 O (4 at 1.86 to 2.02 and 2 at 2.30 to 2.33 Å)", "Fe": "6 O at 1.92 to 2.16 Å [FeO₆ octahedron, uneven bonds, angles 67 to 117°]", "P1, P2, P3, P4, P5, P6, P7 and P8": "4 O at 1.51 to 1.56 Å", "O1, O2, O3, O4, O6, O8, O9, O10, O17, O18, O19, O20, O26 and O28": "1 P at 1.52 to 1.53 Å and 1 Mn at 1.86 to 1.89 Å (P–O–Mn 131 to 135°)", "O5 and O7": "1 P at 1.51 to 1.52 Å and 1 Fe at 1.92 to 1.93 Å (P–O–Fe 135 to 138°)", "O11, O12, O13, O15, O16, O21, O22, O23, O24 and O25": "1 P at 1.55 Å and 2 Mn (1 at 1.98 to 1.99 and 1 at 2.30 to 2.33 Å)", "O14": "1 P at 1.56 Å, 1 Mn at 2.02 Å and 1 Fe at 2.16 Å", "O27": "1 P at 1.55 Å, 1 Fe at 2.03 Å (P–O–Fe 125°) and 1 Mn at 2.32 Å"}, "shortest_distances_of_other_pairs_Å": {"Mn–Fe": 3.79, "Mn–Mn": 3.86}, "lowest_mixture_of_other_formulas": [{"formula": "MnPO4", "space_group": "P2_1/c", "share_of_atoms": 0.917, "formation_energy_eV_per_atom": -2.34, "structure_is_by_analogy": true}, {"formula": "FePO4", "space_group": "P-1", "share_of_atoms": 0.083, "formation_energy_eV_per_atom": -2.197, "structure_is_from": "the Materials Project"}], "energy_above_that_mixture_meV_per_atom": 15}, "notes_on_the_results": {"notes": ["Through its 6 O, each Mn shares an edge with 1 P, and corners with 2 to 4 Mn (Mn–O–Mn 128 to 130°), 0 to 2 Fe and 4 P. Through its 6 O, Fe shares an edge with 1 P, and corners with 4 Mn and 4 P. Through its 4 O, each P shares edges with 0 to 1 Mn and 0 to 1 Fe, and corners with 3 to 4 Mn and 0 to 1 Fe.", "The FePO₄ in the mixture lies 17 meV per atom below a measured form, which is in space group P3_121 (COD 1518115).", "The magnetic order is undecided, since the lowest states are too close to rank with confidence.", "Occupations of the d shells' natural orbitals, out of 1 for each spin, with U = 2.5 eV on Fe and 1.7 eV on Mn: Mn1, majority 0.99 × 4, 0.42 and minority 0.23, 0.11, 0.09, 0.07, 0.06; Mn2, majority 0.99 × 4, 0.42 and minority 0.23, 0.11, 0.09, 0.07, 0.06; Mn3, majority 0.99 × 4, 0.42 and minority 0.23, 0.11, 0.09, 0.07, 0.06; Mn4, majority 0.99 × 4, 0.42 and minority 0.23, 0.11, 0.09, 0.07, 0.06. Other sites are left out.", "The electrons with a U may settle in several states, and this is the lowest that a search found in this cell.", "Whether the band gap is direct is left open, since the calculated cell is nearly 3 copies of a smaller one, whose bands it folds together."]}, "run_times": {"relaxation_and_ground_state": ["The learned potential PET-OMat, first guess at the structure, which DFT may not use (72 atoms): 31 s on 4 vCPUs (AMD EPYC).", "r²SCAN+U single point, 64 runs (spin-polarised): from 22 s (72 atoms, 8 k-points, light settings) to 5.9 min (144 atoms, 28 k-points) on 16 vCPUs (AMD EPYC), summing to 81 min.", "r²SCAN+U search for the lowest filling of the orbitals, 2 runs (72 atoms, 6 k-points, spin-polarised, light settings): 48 s to 5.6 min each on 16 vCPUs (AMD EPYC).", "r²SCAN+U relaxation, 3 runs (spin-polarised, 6 steps): from 76 s (72 atoms, 12 k-points) to 2.8 min (144 atoms, 6 k-points) on 16 vCPUs (AMD EPYC), summing to 6.2 min.", "r²SCAN+U single point with band energies, 2 runs (72 atoms, 56 k-points, spin-polarised): 3.0 min (bands at 41 k-points) and 3.5 min (bands at 32 k-points) on 16 vCPUs (AMD EPYC).", "Together these used 27 vCPU-hours."]}}